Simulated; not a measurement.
{"formula": "La3MgAl2", "space_group": "P-3m1", "property": "relaxed structure and formation energy", "method": {"name": "r²SCAN", "program": "dft", "known_error": "On alloys and other crystals with few anions or none in our tests, it missed measured formation enthalpies by 0.05 eV per atom and volumes by 1.5% on average. Its competing phases and elements may have used any of our builds. Put on one zero, their energies agreed within 0.13 meV per atom in nine of ten, but about one magnetic run in fifty ended in another state."}, "notes": ["The hull is built from a list of measured and predicted phases of these elements, in the same method. Most of those were relaxed by a learned potential and then loosely by DFT, which in a few left the potential's cell as it was.", "The states at the Fermi level are averaged over about 0.1 eV.", "A label such as La1 counts that element's sites, in the structure's order.", "The formation energy is relative to double hcp La, hcp Mg and fcc Al.", "Our list of phases has no other structure of this formula, so none was compared."], "structure": {"cell": {"a": 5.461, "c": 13.387}, "sites": [["La", "2c", 0, 0, 0.2421], ["La", "2d", "1/3", "2/3", 0.0753], ["La", "2d", "1/3", "2/3", 0.582], ["Mg", "2d", "1/3", "2/3", 0.3285], ["Al", "1a", 0, 0, 0], ["Al", "1b", 0, 0, 0.5], ["Al", "2d", "1/3", "2/3", 0.8249]], "relaxed_in": "r²SCAN", "before_relaxation": {"source": "a calculated one from the Alexandria database", "space_group": "P-3m1", "cell": {"a": 5.443, "c": 13.33}, "sites": [["La", "2c", 0, 0, 0.2427], ["La", "2d", "1/3", "2/3", 0.0762], ["La", "2d", "1/3", "2/3", 0.5825], ["Mg", "2d", "1/3", "2/3", 0.3296], ["Al", "1a", 0, 0, 0], ["Al", "1b", 0, 0, 0.5], ["Al", "2d", "1/3", "2/3", 0.8265]]}}, "values": {"formation_energy_eV_per_atom": -0.31, "energy_above_hull_meV_per_atom": 43, "cohesive_energy_eV_per_atom": 3.76, "band_gap_eV": 0.0, "states_at_fermi_level_per_eV_per_atom": 0.59, "unenhanced_sommerfeld_coefficient_mJ_per_K2_per_mol_of_atoms": 1.39, "density_g_per_cm3": 4.75, "volume_Å3_per_atom": 28.81, "magnetic_order": "none", "dimensions_of_bonding": 3, "is_polar": false, "nearest_neighbours_Å": {"La–Al": 3.24, "La–Mg": 3.36}, "neighbours": {"La1": "5 Al (1 at 3.24, 3 at 3.28 and 1 at 3.45 Å), 3 Mg at 3.36 Å and 6 La (3 at 3.86 and 3 at 3.94 Å)", "La2": "7 Al (3 at 3.31, 1 at 3.35 and 3 at 3.42 Å), 1 Mg at 3.39 Å and 6 La (3 at 3.74 and 3 at 3.86 Å)", "La3": "4 Al (1 at 3.25 and 3 at 3.34 Å), 4 Mg (3 at 3.37 and 1 at 3.39 Å) and 6 La (3 at 3.84 and 3 at 3.94 Å)", "Mg": "8 La (3 at 3.36, 3 at 3.37 and 2 at 3.39 Å)", "Al1": "8 La (2 at 3.24 and 6 at 3.31 Å) [cube]", "Al2": "8 La (6 at 3.34 and 2 at 3.45 Å)", "Al3": "8 La at 3.25 to 3.42 Å"}, "shortest_distances_of_other_pairs_Å": {"Mg–Al": 3.76, "Al–Al": 3.93}, "lowest_mixture_of_other_formulas": [{"formula": "LaAl", "space_group": "Cmcm", "share_of_atoms": 0.583, "formation_energy_eV_per_atom": -0.466, "structure_is_from": "the Materials Project"}, {"formula": "LaMg2", "space_group": "Fd-3m", "share_of_atoms": 0.25, "formation_energy_eV_per_atom": -0.15, "structure_is_from": "the Materials Project"}, {"formula": "La3Al", "space_group": "P6_3/mmc", "share_of_atoms": 0.167, "formation_energy_eV_per_atom": -0.259, "structure_is_from": "the Materials Project"}], "energy_above_that_mixture_meV_per_atom": 43}, "notes_on_the_results": {"notes": ["DFT reaches this structure both by itself and after a learned potential has taken the relaxation's first steps. No distortion of lower symmetry was looked for, except any that an order of spins or orbitals brings, so the crystal may be unstable against one.", "No lower state came from starting with parallel or opposed spins."]}, "run_times": {"relaxation_and_ground_state": ["The learned potential PET-MAD, first guess at the structure, which DFT may not use (12 atoms): 14 s on 4 vCPUs (AMD EPYC).", "r²SCAN single point, 13 runs (12 atoms): from 8 s (144 k-points, light settings) to 60 s (144 k-points, spin-polarised, light settings) on 4 vCPUs, summing to 4.8 min.", "r²SCAN relaxation, 2 runs (12 atoms): 10 s (50 k-points, 3 steps) and 20 s (144 k-points, 5 steps) on 4 vCPUs (AMD EPYC 9R45).", "r²SCAN single point with band energies (12 atoms, 144 k-points, bands at 69 k-points): 47 s on 4 vCPUs (AMD EPYC 7R13).", "Together these used 25 vCPU-minutes."]}}